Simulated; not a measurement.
{"property": "adsorption energy", "adsorbate": "SiH3(NiPr2)", "adsorbate_name": "(diisopropylamino)silane", "adsorbate_formula": "C6H17NSi", "surface": "bare MgO(100)", "series": ["Adsorption of the monoaminosilanes on bare MgO(100), changing the amino group", "Adsorption of SiH3(NiPr2) on bare oxides, changing the oxide"], "definition": "The energy of the slab with one adsorbate, less those of the relaxed clean slab and the free adsorbate, so that a negative one means binding. It has no zero-point, thermal or spin–orbit term.", "method": "Plane-wave PAW DFT, with a dipole correction and Gaussian smearing of 0.01 eV, extrapolated to none. r²SCAN+rVV10 relaxed the slabs at a cutoff of 570 eV with the Γ point. rev-vdW-DF2, RPBE-D3, HSE06-D3 and ωB97M-V are self-consistent single points on those structures, at 510 eV (570 for ωB97M-V). D3 is the dftd3 library's, with zero damping for RPBE and Becke–Johnson damping for HSE06. The free adsorbate is in a box, at Γ, relaxed from a conformer that the learned potential OrbMol chose. The DFT code's cutoffs are the middle of a smooth edge, and its single points have its search for lower electronic states. The slab's runs have no spin, and that with the adsorbate was tested for a magnetic state.", "slab": "The slab was cut from the bulk crystal, with 3 planes, of which the lowest is held. Its back is bare and relaxed. Its cell has 48 Mg and 48 O, and one adsorbate on one side, which is 0.71 per nm².", "search": "The learned potential PET-MAD with D3 and another learned potential proposed poses from 240 starts and 48 further moves. DFT took a few steps in 10 trials, and went on to relax 2. The search was for the whole molecule, and didn't look for its reactions, whose products may lie much lower. Starts were put in contact, so a barrier may lie between the gas and a structure here.", "known_errors": "Against 25 measured energies of small molecules on bare MgO, TiO₂ and ZnO, r²SCAN+rVV10 passed our check. It missed them by 0.12 eV on average (20% of their mean), always binding too strongly, and changes between like cases by 0.08 eV (23%). The other methods' errors in the energies were 9% in rev-vdW-DF2, 17% in RPBE-D3, 24% in HSE06-D3 and 19% in ωB97M-V. None of those adsorbates had Si, so this case counts as unchecked. In 76 adsorptions of molecules on silicon and, less often, its oxide and nitride, mostly weak ones, the mean differences from our values corrected to CCSD(T) were 8% (0.05 eV) for r²SCAN+rVV10, 10% for rev-vdW-DF2, 12% for ωB97M-V, 15% for RPBE-D3 and 17% for HSE06-D3. In 70 random cases, two searches that were at least as thorough as this one differed by over 0.05 eV in five (by up to 1.2 eV, or about 50%), and in a sixth only one of them found a minimum with the molecule whole. So a lower structure is missed in a few per cent or more. In 25 cases, 1.3 to 2 times the area moved the energy by 0.02 eV on average (1%), and 0.19 at most. In 27 cases on nine crystalline faces, a slab half as thick again moved it by 0.01 eV on average (1%) and 0.08 at most, but on rutile TiO₂(110) the thickness moved it by up to 0.3 eV (12%).", "adsorption_energy_eV": {"r²SCAN+rVV10": -1.09, "rev-vdW-DF2": -0.74, "RPBE-D3": -1.16, "HSE06-D3": -1.5, "ωB97M-V": -1.07}, "agreement": "The 5 functionals agree on the sign. They span 0.76 eV, or 70% of r²SCAN+rVV10's value.", "log10_of_the_desorption_rate_per_s": {"about": "Only an estimate, which takes the binding energy for the barrier. Its prefactor of 1e16 per second is assumed, and could be off by two or three powers of ten. Each 0.1 eV of error in the energy is about another, and r²SCAN+rVV10 mostly binds too strongly, so the true rate is probably higher, and may lie outside the range. A reaction may come first.", "150 °C": {"r²SCAN+rVV10": 3, "range_over_the_functionals": [-2, 7]}, "300 °C": {"r²SCAN+rVV10": 6, "range_over_the_functionals": [3, 9]}}, "in_r²SCAN+rVV10": {"geometry": {"about": "A bond here is a distance within 0.4 Å of the sum of two covalent radii, or 0.3 Å with H.", "binding": "Its Si is bonded to 1 O of the surface; 2 of its H are each bonded to 1 Mg of the surface.", "bonds_to_the_surface": {"adsorbate Si (which had bonds to 3 H and 1 N) to surface O (which had bonds to 5 Mg)": {"ang": [1.73], "bond_index_ICOBI": [0.65]}, "adsorbate H (which had bonds to 1 Si) to surface Mg (which had bonds to 5 O)": {"ang": [1.96, 2.0], "bond_index_ICOBI": [0.05, 0.05]}}, "height_of_its_lowest_Si_over_the_outermost_Mg_and_O_ang": 1.9, "its_most_changed_bonds_free_and_adsorbed_ang": {"Si–H": [[1.485, 1.575], [1.484, 1.571], [1.495, 1.536]], "Si–N": [[1.715, 1.764]], "C–N": [[1.471, 1.489], [1.469, 1.481]]}, "largest_move_in_the_slab_but_for_H_ang": {"O": 0.16}, "shortest_distance_to_its_periodic_images_ang": 5.92}, "parts_of_the_energy_eV": {"straining_the_slab": 0.46, "straining_the_adsorbate": 2.21, "between_its_periodic_images_without_the_slab": -0.01, "joining_the_two_in_those_shapes": -3.75}, "rVV10's_term_within_the_whole_eV": -0.51, "bader_charges_e": {"net_on_the_adsorbate's_atoms": -0.09, "at_its_closest_bonds_before_and_after": {"adsorbate Si (which had bonds to 3 H and 1 N)": [2.9, 3.02], "surface O (which had bonds to 5 Mg)": [-1.74, -1.76], "adsorbate H (which had bonds to 1 Si)": [-0.7, -0.77], "surface Mg (which had bonds to 5 O)": [1.74, 1.74]}}, "dipole_of_the_free_adsorbate_debye": 1.41, "shift_of_the_vacuum_level_on_adsorption_eV": 0.22, "other_relaxed_structures": [{"binding": "Its H is near enough to the surface's Mg for a long or partial bond.", "closest_bonds": ["adsorbate H (which had bonds to 1 Si) to surface Mg (which had bonds to 5 O), 2.27 Å"], "energy_from_the_same_zero_eV": -0.7}], "structure": {"about": "In Å, from the slab's nearest atom, with z along the outward normal.", "cell_ang": [[11.866, 0.0, 0.0], [0.0, 11.866, 0.0], [0.0, 0.0, 25.0]], "adsorbate": ["Si 0.04 -0.07 1.73", "H 1.13 -1.10 2.08", "H 1.11 1.08 1.78", "H -1.02 -1.23 1.74", "C -3.46 1.49 3.07", "C -2.40 0.39 3.06", "C -2.40 -0.40 4.37", "N -1.06 0.90 2.70", "C -0.57 1.93 3.66", "C 0.65 1.49 4.47", "C -0.35 3.30 3.02", "H -3.37 2.15 3.93", "H -3.38 2.10 2.17", "H -4.46 1.04 3.11", "H -2.67 -0.30 2.26", "H -2.12 0.22 5.22", "H -1.69 -1.23 4.31", "H -3.39 -0.81 4.57", "H -1.37 2.06 4.39", "H 1.54 1.42 3.84", "H 0.48 0.51 4.92", "H 0.86 2.20 5.27", "H -1.26 3.64 2.53", "H -0.08 4.04 3.78", "H 0.44 3.25 2.27"], "nearest_atoms_of_the_slab": ["O 0.00 0.00 0.00", "Mg -1.52 -1.58 -0.13", "Mg 1.57 1.53 -0.12", "Mg 1.59 -1.59 -0.15", "O -2.96 -0.01 -0.18", "O -2.96 2.97 -0.17", "O 0.02 2.96 -0.20", "Mg -4.45 1.46 -0.20", "O 0.04 -3.00 -0.19", "Mg -1.46 4.45 -0.20", "O 3.00 -0.03 -0.18", "Mg -1.53 1.55 -0.15", "Mg 1.50 4.44 -0.21", "O -2.96 -3.01 -0.17", "Mg -4.44 -1.50 -0.20", "O 3.00 2.96 -0.16", "Mg -4.43 4.44 -0.20", "O 3.02 -3.01 -0.17", "O -5.91 2.95 -0.16", "O 0.02 5.91 -0.17", "O -5.91 -0.02 -0.16", "Mg -1.46 -4.48 -0.20"]}}, "orbital_levels_from_the_vacuum_eV": {"about": "A thin slab's edges differ from a thick crystal's, and may be those of either face. An empty level within 1.2 eV of the vacuum is left out.", "r²SCAN+rVV10": {"clean_slab_over_the_whole_zone": {"highest_filled": -5.45, "lowest_empty": -1.36}, "free_adsorbate": {"highest_filled": -5.15}, "with_the_adsorbate_on_the_mesh": {"highest_filled": -5.32, "lowest_empty": -1.48, "shares_of_those_on_the_adsorbate": [0.86, 0.05]}}, "HSE06": {"clean_slab_over_the_whole_zone": {"highest_filled": -6.1, "lowest_empty": -1.22}, "free_adsorbate": {"highest_filled": -5.83}, "with_the_adsorbate_on_the_mesh": {"highest_filled": -5.93, "lowest_empty": -1.38, "shares_of_those_on_the_adsorbate": [0.86, 0.05]}}}, "runs_below": "They are those on the slab with its adsorbate, and any that ran out of memory. The references' had like inputs, and are left out with their warnings. The first steps were stopped after six on purpose, which the DFT code can call a failure.", "run_times": ["relaxations with a learned potential, and not DFT (121 atoms): 45 s on one shared H100.", "search for poses with the learned potential PET-MAD-S 1.6.0 and D3 (121 atoms): 1,078 s on 16 vCPUs (Intel Xeon).", "r²SCAN+rVV10 first steps from several poses in the DFT code, 3 runs (121 atoms): 301 to 893 s each on 8 vCPUs (AMD EPYC, Intel Xeon).", "r²SCAN+rVV10 relaxation, 2 runs (121 atoms): 287 to 502 s each on 8 vCPUs (AMD EPYC).", "r²SCAN+rVV10 single point, 2 runs (121 atoms): 84 to 334 s each on 8 vCPUs (AMD EPYC, Intel Xeon).", "rev-vdW-DF2 and RPBE single points (121 atoms): 36 s on 8 vCPUs (AMD EPYC).", "HSE06 single point (121 atoms): 427 s on 8 vCPUs (Intel Xeon).", "ωB97M-V single point (121 atoms): 2,733 s on 8 vCPUs (Intel Xeon)."]}